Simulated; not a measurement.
{"formula": "CuTaO3", "space_group": "Pnma", "property": "Seebeck coefficient against doping and temperature", "of": {"carriers": "holes"}, "method": {"name": "Boltzmann equation at a constant relaxation time, on HSE06's bands with spin–orbit coupling, as our own script fitted them to its levels and r²SCAN's", "program": "The DFT code and BoltzTraP2 26.3.1", "known_error": "In our tests on 16 doped crystals with gaps under 1 eV in r²SCAN, it missed 66 measured coefficients by 20 μV/K in the median, and nine in ten by under 70."}, "notes": ["BoltzTraP2 interpolated the bands from 339 k-points that symmetry leaves distinct, and misses further points near the edges by about 1 meV.", "Each mass is that of one parabolic band with as many holes and the same conductivity or Seebeck coefficient.", "The values without an axis are for grains of all orientations side by side.", "While one sign of carrier conducts, the coefficient depends on how the relaxation time changes with energy, and not on its length. The second set of values has scattering in proportion to the density of states, which in doped crystals missed measurements by more, nearly always falling short, and sometimes had the wrong sign.", "Doping only moves the Fermi level in the static crystal's bands, which is crude at 10²¹ per cm³. Phonon drag and polarons are left out, and whether the crystal can be so doped or so heated isn't calculated.", "The remaining notes are on the crystal's structure and ground state.", "r²SCAN binds monovalent Cu in oxides too weakly against divalent Cu and the metal, by about 0.1 eV for each Cu atom in our test against measurement. So it makes Cu₂O unstable against CuO and Cu, though the real one is stable.", "r²SCAN puts Cu's and Ag's filled d levels too high, so such a compound's gap is typically 0.8 to 1.5 eV too narrow, and can close.", "With spin–orbit coupling a gap in r²SCAN is usually too narrow, so it needn't be nearer the real one than the gap without."], "caution": "Some of these results are doubtful; see the notes after them.", "structure": {"cell": {"a": 5.602, "b": 7.701, "c": 5.2}, "sites": [["Cu", "4c", 0.07, 0.25, 0.4795], ["Ta", "4a", 0, 0, 0], ["O", "4c", 0.0209, 0.25, 0.1073], ["O", "8d", 0.2028, 0.0545, 0.6965]], "relaxed_in": "r²SCAN", "starting_structure": "a calculated one from the Open Quantum Materials Database"}, "values": {"net_doping_per_cm3": [1e+18, 1e+19, 1e+20, 1e+21], "seebeck_coefficient_microvolt_per_K": {"300 K": [777, 579, 382, 194], "600 K": [848, 650, 451, 254], "900 K": [878, 680, 482, 283]}, "seebeck_coefficient_with_scattering_by_density_of_states_microvolt_per_K": {"300 K": [702, 504, 308, 129], "600 K": [808, 609, 411, 220], "900 K": [857, 659, 461, 265]}, "seebeck_coefficient_by_axis_microvolt_per_K": {"a": {"300 K": [783, 585, 388, 199], "600 K": [845, 646, 448, 250], "900 K": [871, 673, 474, 275]}, "b": {"300 K": [787, 589, 391, 201], "600 K": [859, 660, 462, 265], "900 K": [891, 693, 494, 296]}, "c": {"300 K": [761, 563, 366, 180], "600 K": [834, 636, 438, 240], "900 K": [864, 665, 467, 268]}}, "conductivity_over_relaxation_time_1e18_per_ohm_m_s": {"300 K": [0.0039, 0.039, 0.39, 3.6], "600 K": [0.0026, 0.026, 0.26, 2.4], "900 K": [0.0019, 0.019, 0.19, 1.8]}, "conductivity_over_relaxation_time_by_axis_1e18_per_ohm_m_s": {"a": {"300 K": [0.0028, 0.028, 0.28, 2.6], "600 K": [0.0018, 0.018, 0.18, 1.7], "900 K": [0.0013, 0.013, 0.13, 1.3]}, "b": {"300 K": [0.005, 0.05, 0.49, 4.7], "600 K": [0.0035, 0.035, 0.35, 3.3], "900 K": [0.0027, 0.027, 0.27, 2.7]}, "c": {"300 K": [0.0041, 0.041, 0.4, 3.5], "600 K": [0.0024, 0.024, 0.23, 2.2], "900 K": [0.0016, 0.016, 0.16, 1.6]}}, "fermi_level_below_the_valence_band_top_eV": {"300 K": [-0.17, -0.11, -0.05, 0.02], "600 K": [-0.41, -0.29, -0.17, -0.04], "900 K": [-0.66, -0.48, -0.3, -0.12]}, "conductivity_mass_in_electron_masses": {"300 K": [7.2, 7.2, 7.2, 7.9], "600 K": [11, 11, 11, 12], "900 K": [15, 15, 15, 15]}, "seebeck_mass_in_electron_masses": {"300 K": [9.0, 9.0, 9.0, 9.1], "600 K": [7.8, 7.8, 7.8, 7.6], "900 K": [6.6, 6.6, 6.6, 6.4]}, "highest_power_factor_over_relaxation_time_1e10_W_per_m_K2_s": {"300 K": 13, "600 K": 16, "900 K": 15}, "doping_at_that_power_factor_per_cm3": {"300 K": 1e+21, "600 K": 1e+21, "900 K": 1e+21}, "seebeck_coefficient_at_that_power_factor_microvolt_per_K": {"300 K": 194, "600 K": 254, "900 K": 283}, "gap_of_these_bands_eV": 2.03}, "ground_state": {"method": "r²SCAN", "program": "dft", "energy_above_hull_meV_per_atom": 102, "magnetic_order": "none"}, "notes_on_the_results": {"notes": ["The holes are so heavy that they may hop rather than move in bands, which the calculation assumes.", "The bands are r²SCAN's, corrected by a fit to HSE06's own levels at 40 k-points. Near the edges the fit misses a point that is left out of it by about 4 meV, on average.", "The bands have a gap of 2.03 eV, against a gap of 0.86 eV in r²SCAN with spin–orbit coupling.", "Within 0.3 eV of their top, the valence bands have maxima at the zone-boundary point k = (0.5, 0, 0) (one valley, shared by 2 bands), at the zone-boundary point k = (0, 0.5, 0.5) (one valley, 0.12 eV lower), at the zone-boundary point k = (0.5, 0.5, 0) (one valley, shared by 2 bands, 0.16 eV lower) and at a point near k = (0.01, 0.35, 0) (2 valleys, 0.18 eV lower). Here k is in the reciprocal axes of the conventional cell. Valleys with a barrier of under 15 meV between them count as one.", "The highest power factor is sought among the dopings of 10¹⁷ to 10²¹ per cm³ that give the coefficient the carriers' own sign, and leave the Fermi level within 0.5 eV of the gap. At 300, 600 and 900 K it is still rising at one of those limits.", "The remaining notes are on the crystal's structure and ground state.", "Another structure of this formula, one from the Materials Project in space group C2/m, lies 60 meV per atom below the crystal."]}, "run_times": {"this_property": ["r²SCAN+SOC single point with band energies, 7 runs (20 atoms, 90 k-points): from 11 s (bands at 10 k-points) to 39 s (bands at 77 k-points) on 16 vCPUs (AMD EPYC), summing to 3.0 min.", "Gaussian-process model of a hybrid's correction to the bands, 3 runs: 2 to 3 s each on 4 vCPUs (AMD EPYC), summing to 7 s.", "HSE06+SOC single point with band energies, 5 runs (20 atoms, 24 k-points, bands at 6 k-points, light settings): 84 s to 2.0 min each on 32 vCPUs (Intel Xeon), summing to 9.0 min.", "BoltzTraP2, band interpolation and Boltzmann transport (20 atoms, 20 bands, 339 irreducible k-points): 7 s on 4 vCPUs (AMD EPYC).", "BoltzTraP2, band interpolation and search for valleys (20 atoms, 20 bands, 339 irreducible k-points): 3 s on 4 vCPUs (AMD EPYC).", "Together these used 5.6 vCPU-hours."]}}